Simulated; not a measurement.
{"formula": "Nd2WO6", "space_group": "P2_12_12_1", "property": "dielectric response", "method": {"name": "r²SCAN perturbation theory, at 0 K", "program": "our DFT code", "known_error": "In our tests against measurements, in r²SCAN, electronic permittivities under 5, in transition metals' compounds, were typically 10% off (4 crystals), and static ones under 20 were 4% off (85, mostly measured at room temperature); in oxides with 4f in the core, three electronic ones were within 7% and four static ones under 30 were 1 to 22% off."}, "notes": ["The indices and the reflectance, at normal incidence, hold well below the gap and above the vibrations, and the polarisability is by Clausius and Mossotti's relation. A single permittivity is a mean over directions, and the single index and the reflectance follow from the mean electronic permittivity. The principal indices are listed lowest first, and the birefringence is their spread.", "Tensors have x along a and y in the plane of a and b, and a Born tensor is that of the atom at its site's listed position, with a row for each direction of the field. An element's sites are numbered in the structure's order.", "The listed frequencies are harmonic, at Γ and transverse, with each degenerate set given once. Stability away from Γ wasn't calculated.", "The static permittivity is for a cell that keeps its shape, so it leaves out any part from a piezoelectric strain.", "The values leave out spin–orbit coupling.", "The remaining notes are on the crystal's structure and ground state.", "Nd is calculated as trivalent, with its 4f electrons held in the core, so their moment and levels are left out. Its PAW file is pslibrary's, regenerated with an added f projector that was set by agreement with VASP.", "The gap in r²SCAN is usually too narrow, but the 4f levels that are left out, above all Pr's and Tb's, can really lie inside a wide gap, and make the real one narrower still.", "The ground state's values with spin–orbit coupling are our DFT code's without it, plus the changes that VASP finds in r²SCAN, since our DFT code can't add it with our PAW files that hold 4f electrons in the core."], "values": {"static_permittivity": 18.1, "electronic_permittivity": 4.36, "ionic_permittivity": 13.8, "refractive_index": 2.09, "principal_refractive_indices": [2.075, 2.08, 2.109], "birefringence": 0.034, "reflectance_below_the_gap": 0.124, "electronic_polarisability_Å3_per_formula_unit": 16.2, "static_permittivity_tensor": [[20.1, 0, 0], [0, 18.0, 0], [0, 0, 16.2]], "electronic_permittivity_tensor": [[4.45, 0, 0], [0, 4.31, 0], [0, 0, 4.33]], "born_charges_e": [{"site": "Nd1", "mean": 3.99, "tensor": [[3.94, 0.17, 0.07], [0.15, 3.92, -0.03], [0.34, -0.15, 4.12]]}, {"site": "Nd2", "mean": 4.4, "tensor": [[4.63, 0.02, -0.16], [0.25, 4.5, 0.16], [-0.31, 0.28, 4.08]]}, {"site": "W", "mean": 6.91, "tensor": [[7.14, -0.08, -0.31], [0, 6.63, -0.32], [-0.09, -0.1, 6.96]]}, {"site": "O1", "mean": -2.65, "tensor": [[-2.45, 0.29, 0.98], [0.23, -3.38, -1.03], [0.83, -0.89, -2.12]]}, {"site": "O2", "mean": -2.48, "tensor": [[-2.46, 0.79, -1.22], [0.88, -1.67, 0.39], [-1.37, 0.36, -3.3]]}, {"site": "O3", "mean": -2.43, "tensor": [[-1.85, -0.88, -0.04], [-1.03, -2.55, 0.75], [-0.02, 0.71, -2.87]]}, {"site": "O4", "mean": -2.52, "tensor": [[-3.09, 1.28, -0.51], [1.23, -2.32, 0.44], [-0.34, 0.51, -2.15]]}, {"site": "O5", "mean": -2.62, "tensor": [[-3.13, -0.98, 0.54], [-1.03, -2.58, 0.47], [0.47, 0.54, -2.14]]}, {"site": "O6", "mean": -2.61, "tensor": [[-2.73, -0.25, 0.52], [-0.03, -2.54, 0.53], [0.46, 0.45, -2.57]]}], "infrared_active_frequencies_cm-1": [67, 76, 78, 92, 97, 99, 101, 104, 113, 115, 123, 131, 132, 143, 148, 154, 159, 161, 169, 171, 173, 174, 182, 182, 186, 187, 204, 217, 232, 242, 247, 248, 253, 280, 280, 283, 292, 293, 294, 316, 324, 329, 340, 348, 350, 367, 367, 386, 413, 426, 432, 440, 462, 465, 493, 494, 498, 511, 528, 534, 546, 550, 552, 570, 578, 578, 603, 608, 612, 620, 631, 665, 686, 700, 729, 815, 823, 830], "permittivity_that_each_adds": [0.04, 0.01, 0.03, 0.48, 0.01, 0.0, 0.27, 0.58, 0.04, 0.2, 0.02, 0.48, 0.56, 0.04, 0.3, 0.1, 0.32, 0.01, 0.04, 0.64, 0.0, 0.06, 0.77, 0.15, 0.54, 0.05, 0.06, 0.1, 0.01, 0.07, 0.18, 0.03, 0.06, 0.03, 0.21, 0.25, 0.01, 0.82, 0.1, 0.08, 0.31, 0.2, 0.61, 0.85, 1.25, 0.14, 0.28, 0.01, 0.09, 0.74, 0.21, 0.12, 0.22, 0.05, 0.02, 0.02, 0.03, 0.02, 0.02, 0.0, 0.21, 0.03, 0.06, 0.01, 0.04, 0.0, 0.06, 0.01, 0.2, 0.04, 0.05, 0.0, 0.06, 0.0, 0.01, 0.02, 0.0, 0.0], "other_optical_frequencies_cm-1": [61, 75, 89, 102, 111, 133, 138, 161, 169, 195, 229, 237, 285, 289, 330, 351, 366, 381, 449, 485, 505, 537, 572, 587, 615, 664, 818], "highest_polar_longitudinal_frequency_cm-1": 834}, "structure": {"cell": {"a": 5.394, "b": 9.315, "c": 10.202}, "sites": [["Nd", "4a", 0.0253, 0.104, 0.4626], ["Nd", "4a", 0.0301, 0.2191, 0.8693], ["W", "4a", 0.0423, 0.4957, 0.3513], ["O", "4a", 0.066, 0.8505, 0.0244], ["O", "4a", 0.1708, 0.9504, 0.2848], ["O", "4a", 0.1842, 0.636, 0.241], ["O", "4a", 0.1939, 0.6355, 0.8219], ["O", "4a", 0.2195, 0.1098, 0.0642], ["O", "4a", 0.2476, 0.4102, 0.9897]], "relaxed_in": "r²SCAN", "starting_structure": "a calculated one from the Materials Project"}, "ground_state": {"method": "r²SCAN", "program": "our DFT code", "energy_above_hull_meV_per_atom": 0, "magnetic_order_without_4f_moments": "none"}, "notes_on_the_results": {"notes": ["Of the 13.8 that the ions add to the mean permittivity, 1.25 comes from the vibration at 350 cm⁻¹ (kinetic energy 79% O and 19% W). The lowest vibration that adds 0.1 or more is at 92 cm⁻¹ (68% Nd, 17% O and 15% W), and adds 0.48. The polar vibrations' mean frequency, weighted by what each adds and taken over inverse squares, is 188 cm⁻¹.", "The lowest optical vibration's kinetic energy is 45% Nd, 39% W and 16% O, and the highest one's 98% O."]}, "run_times": {"this_property": ["Our DFT code, r²SCAN DFPT Γ-point phonons, permittivity and Born charges with their ground state (36 atoms, 24 k-points, 96-point k-mesh for the field's response in a reduced basis): 53 min on 16 vCPUs (Intel Xeon)."]}}